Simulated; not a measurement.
{"material": "amorphous B₂O₃ on SiGe₃", "family": "amorphous insulators on silicon, germanium and other cubic channels", "design": {"channel": "SiGe3", "host": "B", "guest": null, "share": 0.3, "nitrogen": 0}, "what": "one periodic stack of amorphous B₂O₃ and SiGe₃(001), with two interfaces", "formula": "B62Ge64O109Si24", "method": "A stack is periodic, with two abrupt interfaces on SiGe₃(001), and has no native oxide, interlayer, hydrogen or fixed charge. The insulator has just enough extra anions to take the electrons of the faces' cut bonds. The channel is an unstrained, ordered cell of eight atoms, and not a random alloy. The insulator was melted and quenched between the faces by the learned potential PET-MAD, with every mass set to 25 u, under restraints that keep the channel whole, its back bonds free of anions, the anions apart and the film unpolarised. Then r²SCAN relaxed it for up to about eight steps at one k-point, with the channel's inner planes held, and lined up the two sides by the potentials at their atoms. The insulator's edges are medians over 6 cells of the glass alone, which PET-MAD quenched and r²SCAN relaxed. They are from PBE0 with 1/ε∞ of exact exchange, in one snapshot of PET-MAD's zero-point and 300 K vibrations. The channel's edges are HSE06's at r²SCAN's lattice, with the valence edge raised as spin–orbit coupling raises r²SCAN's. The code is our DFT code, but for the channel's lattice and spin–orbit shift and the glass's ε∞, which are VASP's.", "check_against_measurements": {"summary": "This method failed its check, against internal photoemission from one group on 12 channels and photoemission from seven groups on silicon. Between channels, a change in the insulator's conduction edge over the channel's valence edge was 0.68 eV off (root mean square), where 0.5 was allowed and predicting no change gives 0.70. A change of insulator was 0.69 eV off for electrons, against 0.64, and 0.87 for holes, against 0.92. Without silica, both were about twice as far off as predicting no change. Against internal photoemission, the conduction edges of insulators other than silica lay 0.5 eV too low on silicon, on average, and 0.5 eV too high on germanium. Barriers for holes were 0.7 eV too high on average, and Al₂O₃'s and HfO₂'s on silicon 0.9 to 2.3 eV too high. Nine of the alloy channels weren't compared, SiGe among them. The channel's gap, which the barrier for electrons subtracts, is unchecked, as are the density, the permittivity and the bonds.", "properties": {}}, "caveats": ["The potential feels no long-range field, and it sets where the ions near the interface end up, and so the interface's dipole. Melting eight pairs again in r²SCAN moved their mean barriers by up to 0.7 eV, and the standard errors leave that out.", "A stack has a gap if r²SCAN gives it over 0.3 eV at its one k-point. The others are averaged in, and the mean is unsound if they are the majority.", "By our own rule, a cell is partly crystallised if its cations' strongest Bragg peak is over half a perfect crystal's. Glassy ones have 0.15 to 0.4 of it, and some lie between.", "The hybrid's gaps of these glasses can miss those of real films by about 2 eV either way. Silica's is 9.9 eV against a measured 8.9 (Afanas'ev and Stesmans, 2000)."], "this_stack": {"electron_barrier_ev": 2.921, "hole_barrier_ev": 6.645, "r2scan_gap_at_one_k_point_ev": 0.331}, "mean_of_all_stacks": {"electron_barrier_ev": 4.46, "hole_barrier_ev": 5.106, "percent_with_a_gap": 80.0}, "partly_crystallised": false, "strongest_bragg_peak_of_the_cations": 0.137, "mean_atom_of_the_channel_faces": {"bonds_to_insulator_anions": 2.125, "bonds_to_insulator_cations": 0.0, "bonds_along_the_face": 0.0, "share_with_under_four_bonds": 0.062}, "largest_force_left_ev_angstrom": 0.108, "quench_ps": 13.8, "structure_from_learned_potential": {"lattice_angstrom": [[11.229, 0.0, 0.0], [0.0, 11.229, 0.0], [0.0, 0.0, 34.663]], "sites_fractional": [["Ge", 0.0313, 0.0144, 0.3965], ["Ge", 0.2305, 0.2235, 0.4062], ["Ge", 0.0107, 0.5176, 0.4068], ["Ge", 0.2276, 0.7234, 0.4059], ["Ge", 0.5275, 0.0101, 0.4301], ["Ge", 0.7357, 0.2151, 0.4002], ["Ge", 0.5397, 0.5143, 0.4078], ["Ge", 0.7218, 0.7412, 0.3983], ["Ge", 0.391, 0.1096, 0.3702], ["Ge", 0.3755, 0.6107, 0.3684], ["Ge", 0.8738, 0.1113, 0.359], ["Ge", 0.8703, 0.6207, 0.3635], ["Si", 0.1249, 0.3739, 0.3669], ["Si", 0.1418, 0.8694, 0.3615], ["Si", 0.6344, 0.3728, 0.3639], ["Si", 0.6113, 0.8974, 0.3665], ["Si", 0.2588, 0.0037, 0.325], ["Si", 0.2483, 0.4942, 0.326], ["Si", 0.7435, 0.9906, 0.3227], ["Si", 0.7498, 0.4967, 0.3235], ["Ge", 0.0006, 0.2534, 0.3248], ["Ge", 0.0007, 0.7513, 0.3248], ["Ge", 0.4971, 0.2504, 0.3266], ["Ge", 0.4982, 0.7521, 0.3275], ["Ge", 0.1264, 0.1236, 0.2835], ["Ge", 0.3736, 0.3764, 0.2835], ["Ge", 0.1264, 0.6236, 0.2835], ["Ge", 0.3736, 0.8764, 0.2835], ["Ge", 0.6264, 0.1236, 0.2835], ["Ge", 0.8736, 0.3764, 0.2835], ["Ge", 0.6264, 0.6236, 0.2835], ["Ge", 0.8736, 0.8764, 0.2835], ["Ge", 0.0014, 0.9986, 0.2421], ["Ge", 0.2486, 0.2514, 0.2421], ["Ge", 0.0014, 0.4986, 0.2421], ["Ge", 0.2486, 0.7514, 0.2421], ["Ge", 0.5014, 0.9986, 0.2421], ["Ge", 0.7486, 0.2514, 0.2421], ["Ge", 0.5014, 0.4986, 0.2421], ["Ge", 0.7486, 0.7514, 0.2421], ["Ge", 0.3736, 0.1236, 0.2016], ["Ge", 0.3736, 0.6236, 0.2016], ["Ge", 0.8736, 0.1236, 0.2016], ["Ge", 0.8736, 0.6236, 0.2016], ["Si", 0.1264, 0.3764, 0.2016], ["Si", 0.1264, 0.8764, 0.2016], ["Si", 0.6264, 0.3764, 0.2016], ["Si", 0.6264, 0.8764, 0.2016], ["Si", 0.2486, 0.9986, 0.162], ["Si", 0.2486, 0.4986, 0.162], ["Si", 0.7486, 0.9986, 0.162], ["Si", 0.7486, 0.4986, 0.162], ["Ge", 0.0014, 0.2514, 0.162], ["Ge", 0.0014, 0.7514, 0.162], ["Ge", 0.5014, 0.2514, 0.162], ["Ge", 0.5014, 0.7514, 0.162], ["Ge", 0.1264, 0.1236, 0.1215], ["Ge", 0.3736, 0.3764, 0.1215], ["Ge", 0.1264, 0.6236, 0.1215], ["Ge", 0.3736, 0.8764, 0.1215], ["Ge", 0.6264, 0.1236, 0.1215], ["Ge", 0.8736, 0.3764, 0.1215], ["Ge", 0.6264, 0.6236, 0.1215], ["Ge", 0.8736, 0.8764, 0.1215], ["Ge", 0.9949, 0.0048, 0.0823], ["Ge", 0.2534, 0.2465, 0.0809], ["Ge", 0.0057, 0.4972, 0.0803], ["Ge", 0.2501, 0.7533, 0.0801], ["Ge", 0.5037, 0.9975, 0.0781], ["Ge", 0.7401, 0.2543, 0.0809], ["Ge", 0.4998, 0.5064, 0.0794], ["Ge", 0.7517, 0.7462, 0.0806], ["Ge", 0.3754, 0.1272, 0.0378], ["Ge", 0.4064, 0.6626, 0.0394], ["Ge", 0.847, 0.1074, 0.0435], ["Ge", 0.8774, 0.6178, 0.04], ["Si", 0.1286, 0.3672, 0.0423], ["Si", 0.1279, 0.8898, 0.0449], ["Si", 0.6315, 0.3884, 0.0395], ["Si", 0.6182, 0.8542, 0.0401], ["Si", 0.2506, 0.9948, 0.0014], ["Si", 0.2366, 0.4403, 0.9893], ["Si", 0.767, 0.9504, 0.0012], ["Si", 0.7863, 0.4693, 0.9999], ["Ge", 0.9746, 0.2491, 0.0141], ["Ge", 0.9976, 0.7684, 0.008], ["Ge", 0.4809, 0.2885, 0.0024], ["Ge", 0.5615, 0.6986, 0.99], ["B", 0.3768, 0.8277, 0.455], ["O", 0.755, 0.6216, 0.8971], ["O", 0.3292, 0.2012, 0.51], ["O", 0.5316, 0.1908, 0.617], ["O", 0.2496, 0.4895, 0.8958], ["O", 0.9864, 0.8584, 0.7699], ["B", 0.1769, 0.6663, 0.9583], ["O", 0.0673, 0.2895, 0.7239], ["B", 0.9634, 0.5953, 0.7077], ["O", 0.2915, 0.6318, 0.6261], ["B", 0.009, 0.3871, 0.7123], ["O", 0.5789, 0.5708, 0.5532], ["O", 0.3445, 0.8899, 0.9892], ["O", 0.9085, 0.2624, 0.9011], ["O", 0.867, 0.1226, 0.4854], ["O", 0.0934, 0.1521, 0.9114], ["B", 0.9501, 0.7484, 0.7589], ["O", 0.5224, 0.2543, 0.9549], ["O", 0.4155, 0.3049, 0.6607], ["O", 0.653, 0.7544, 0.7262], ["B", 0.5258, 0.6273, 0.5835], ["O", 0.335, 0.7787, 0.8064], ["O", 0.883, 0.6847, 0.7848], ["B", 0.1604, 0.8628, 0.6582], ["B", 0.9392, 0.9016, 0.6681], ["B", 0.9894, 0.6031, 0.8933], ["O", 0.2198, 0.151, 0.7366], ["B", 0.2637, 0.6103, 0.8934], ["O", 0.0039, 0.105, 0.5386], ["B", 0.4587, 0.0975, 0.607], ["B", 0.6203, 0.1705, 0.7144], ["B", 0.5729, 0.8141, 0.7028], ["O", 0.7492, 0.4794, 0.4626], ["O", 0.7501, 0.5355, 0.8048], ["B", 0.9356, 0.8034, 0.6063], ["O", 0.8872, 0.829, 0.6414], ["O", 0.9725, 0.7064, 0.7223], ["B", 0.0857, 0.1964, 0.5364], ["O", 0.4127, 0.8899, 0.4234], ["O", 0.5446, 0.9254, 0.7134], ["B", 0.6435, 0.6304, 0.881], ["B", 0.5871, 0.6614, 0.6555], ["O", 0.538, 0.7665, 0.6678], ["O", 0.3747, 0.4104, 0.9981], ["O", 0.0114, 0.168, 0.9726], ["B", 0.0531, 0.9541, 0.7603], ["O", 0.8076, 0.7846, 0.4441], ["B", 0.3126, 0.6403, 0.7281], ["B", 0.3101, 0.6806, 0.5902], ["B", 0.5174, 0.2877, 0.64], ["B", 0.4232, 0.1304, 0.4982], ["O", 0.9597, 0.479, 0.4533], ["B", 0.3244, 0.7144, 0.7743], ["O", 0.0532, 0.8066, 0.5374], ["O", 0.7161, 0.9971, 0.9603], ["O", 0.0249, 0.2742, 0.6297], ["B", 0.6257, 0.8522, 0.8845], ["O", 0.4361, 0.8277, 0.4897], ["B", 0.9456, 0.2538, 0.6574], ["O", 0.4035, 0.713, 0.7429], ["O", 0.7513, 0.5164, 0.9567], ["O", 0.1255, 0.2384, 0.5022], ["O", 0.0512, 0.6482, 0.8684], ["O", 0.6112, 0.9289, 0.4664], ["O", 0.8143, 0.1691, 0.7859], ["O", 0.0805, 0.7361, 0.9652], ["O", 0.5378, 0.4523, 0.4553], ["O", 0.5048, 0.1295, 0.7175], ["O", 0.187, 0.0537, 0.9644], ["O", 0.2209, 0.7193, 0.5665], ["B", 0.6287, 0.4603, 0.5492], ["O", 0.1051, 0.6353, 0.421], ["B", 0.603, 0.277, 0.9262], ["B", 0.4645, 0.014, 0.7155], ["B", 0.8139, 0.1935, 0.9118], ["O", 0.5992, 0.7394, 0.872], ["O", 0.8397, 0.2658, 0.4353], ["B", 0.8616, 0.238, 0.4733], ["B", 0.5647, 0.3675, 0.739], ["O", 0.5977, 0.4421, 0.7679], ["O", 0.6734, 0.3981, 0.5799], ["B", 0.9041, 0.1154, 0.7765], ["O", 0.0933, 0.3511, 0.8902], ["B", 0.8723, 0.4688, 0.6601], ["O", 0.4991, 0.0972, 0.5275], ["B", 0.0293, 0.2518, 0.9004], ["B", 0.2627, 0.6631, 0.6624], ["O", 0.3155, 0.6547, 0.8611], ["O", 0.2421, 0.9225, 0.636], ["O", 0.7295, 0.8808, 0.9028], ["B", 0.7989, 0.6022, 0.7758], ["B", 0.096, 0.2015, 0.6066], ["B", 0.4232, 0.9186, 0.8895], ["O", 0.5751, 0.5328, 0.8757], ["B", 0.2443, 0.0324, 0.7342], ["O", 0.6164, 0.6483, 0.4204], ["O", 0.6556, 0.5953, 0.6809], ["O", 0.6359, 0.1313, 0.427], ["O", 0.1872, 0.3756, 0.9505], ["B", 0.1786, 0.4056, 0.9116], ["O", 0.118, 0.1184, 0.4218], ["O", 0.8841, 0.3659, 0.9948], ["B", 0.7513, 0.9851, 0.9221], ["B", 0.9449, 0.8616, 0.5413], ["O", 0.2382, 0.6817, 0.9249], ["B", 0.6389, 0.4482, 0.4772], ["O", 0.0584, 0.9177, 0.6714], ["O", 0.2578, 0.2911, 0.4514], ["B", 0.1877, 0.2578, 0.7217], ["O", 0.8811, 0.8665, 0.9916], ["B", 0.5439, 0.8827, 0.4953], ["B", 0.2406, 0.0388, 0.6238], ["B", 0.5288, 0.9995, 0.5493], ["B", 0.6916, 0.4043, 0.618], ["B", 0.3302, 0.7646, 0.8453], ["B", 0.0986, 0.1242, 0.9495], ["O", 0.6122, 0.3641, 0.6447], ["O", 0.3876, 0.9541, 0.9259], ["O", 0.2147, 0.5842, 0.9863], ["O", 0.974, 0.9348, 0.4401], ["O", 0.5078, 0.003, 0.5883], ["O", 0.5641, 0.331, 0.8937], ["O", 0.8857, 0.1567, 0.6659], ["B", 0.4103, 0.8788, 0.9555], ["B", 0.6903, 0.6444, 0.7151], ["B", 0.8093, 0.5616, 0.9255], ["O", 0.9252, 0.3659, 0.6808], ["O", 0.7671, 0.5811, 0.7379], ["B", 0.3818, 0.3403, 0.6964], ["O", 0.5403, 0.9381, 0.8798], ["O", 0.3046, 0.594, 0.6923], ["O", 0.9105, 0.5761, 0.6722], ["O", 0.8787, 0.8444, 0.5742], ["B", 0.107, 0.7543, 0.5688], ["O", 0.1888, 0.7543, 0.6729], ["O", 0.8748, 0.3366, 0.4959], ["O", 0.6321, 0.4074, 0.5143], ["O", 0.0448, 0.7485, 0.6035], ["O", 0.4218, 0.6841, 0.5759], ["O", 0.6335, 0.381, 0.8318], ["O", 0.9021, 0.9379, 0.514], ["O", 0.3416, 0.1011, 0.6177], ["O", 0.5753, 0.8986, 0.5337], ["O", 0.2614, 0.3358, 0.7048], ["B", 0.8168, 0.0752, 0.6864], ["O", 0.2365, 0.6366, 0.7603], ["B", 0.8889, 0.8623, 0.4445], ["O", 0.1332, 0.0972, 0.6222], ["O", 0.0135, 0.4979, 0.7266], ["O", 0.1676, 0.947, 0.7484], ["B", 0.6625, 0.4504, 0.8005], ["O", 0.5777, 0.6173, 0.6192], ["O", 0.8139, 0.0735, 0.9047], ["B", 0.2391, 0.2432, 0.4872], ["O", 0.6439, 0.2832, 0.7264], ["O", 0.3464, 0.9877, 0.7191], ["O", 0.8627, 0.9646, 0.6919], ["B", 0.9257, 0.0582, 0.5121], ["O", 0.4278, 0.0946, 0.4611], ["O", 0.1243, 0.2418, 0.571], ["O", 0.8027, 0.4437, 0.6307], ["O", 0.7077, 0.1006, 0.6996], ["O", 0.3419, 0.8646, 0.8673], ["B", 0.8603, 0.4318, 0.4696], ["O", 0.7203, 0.2453, 0.9307], ["O", 0.9331, 0.5551, 0.9231], ["O", 0.275, 0.7607, 0.4529], ["O", 0.4964, 0.7944, 0.9531], ["O", 0.4536, 0.3851, 0.7245], ["B", 0.5944, 0.4146, 0.867], ["O", 0.0054, 0.0664, 0.7671]]}, "structure_after_r2scan": {"lattice_angstrom": [[11.229, 0.0, 0.0], [0.0, 11.229, 0.0], [0.0, 0.0, 34.663]], "sites_fractional": [["Ge", 0.026, 0.0157, 0.3953], ["Ge", 0.2235, 0.2283, 0.4034], ["Ge", 0.0088, 0.5223, 0.404], ["Ge", 0.2261, 0.7263, 0.4029], ["Ge", 0.5179, 0.0121, 0.4211], ["Ge", 0.7265, 0.2197, 0.3966], ["Ge", 0.5352, 0.5182, 0.4041], ["Ge", 0.7244, 0.7396, 0.3951], ["Ge", 0.3821, 0.1146, 0.3698], ["Ge", 0.3721, 0.6135, 0.3662], ["Ge", 0.8692, 0.1127, 0.3588], ["Ge", 0.8689, 0.6195, 0.3614], ["Si", 0.1215, 0.3776, 0.3658], ["Si", 0.1391, 0.8736, 0.3608], ["Si", 0.6307, 0.3765, 0.3616], ["Si", 0.6173, 0.8964, 0.3656], ["Si", 0.2576, 0.0051, 0.324], ["Si", 0.2472, 0.4948, 0.3245], ["Si", 0.7441, 0.9908, 0.3214], ["Si", 0.7487, 0.4967, 0.3217], ["Ge", 0.9996, 0.253, 0.3242], ["Ge", 0.0007, 0.7524, 0.324], ["Ge", 0.4946, 0.2495, 0.3256], ["Ge", 0.5003, 0.753, 0.3267], ["Ge", 0.1264, 0.1236, 0.2835], ["Ge", 0.3736, 0.3764, 0.2835], ["Ge", 0.1264, 0.6236, 0.2835], ["Ge", 0.3736, 0.8764, 0.2835], ["Ge", 0.6264, 0.1236, 0.2835], ["Ge", 0.8736, 0.3764, 0.2835], ["Ge", 0.6264, 0.6236, 0.2835], ["Ge", 0.8736, 0.8764, 0.2835], ["Ge", 0.0014, 0.9986, 0.2421], ["Ge", 0.2486, 0.2514, 0.2421], ["Ge", 0.0014, 0.4986, 0.2421], ["Ge", 0.2486, 0.7514, 0.2421], ["Ge", 0.5014, 0.9986, 0.2421], ["Ge", 0.7486, 0.2514, 0.2421], ["Ge", 0.5014, 0.4986, 0.2421], ["Ge", 0.7486, 0.7514, 0.2421], ["Ge", 0.3736, 0.1236, 0.2016], ["Ge", 0.3736, 0.6236, 0.2016], ["Ge", 0.8736, 0.1236, 0.2016], ["Ge", 0.8736, 0.6236, 0.2016], ["Si", 0.1264, 0.3764, 0.2016], ["Si", 0.1264, 0.8764, 0.2016], ["Si", 0.6264, 0.3764, 0.2016], ["Si", 0.6264, 0.8764, 0.2016], ["Si", 0.2486, 0.9986, 0.162], ["Si", 0.2486, 0.4986, 0.162], ["Si", 0.7486, 0.9986, 0.162], ["Si", 0.7486, 0.4986, 0.162], ["Ge", 0.0014, 0.2514, 0.162], ["Ge", 0.0014, 0.7514, 0.162], ["Ge", 0.5014, 0.2514, 0.162], ["Ge", 0.5014, 0.7514, 0.162], ["Ge", 0.1264, 0.1236, 0.1215], ["Ge", 0.3736, 0.3764, 0.1215], ["Ge", 0.1264, 0.6236, 0.1215], ["Ge", 0.3736, 0.8764, 0.1215], ["Ge", 0.6264, 0.1236, 0.1215], ["Ge", 0.8736, 0.3764, 0.1215], ["Ge", 0.6264, 0.6236, 0.1215], ["Ge", 0.8736, 0.8764, 0.1215], ["Ge", 0.994, 0.005, 0.0822], ["Ge", 0.2516, 0.2479, 0.0798], ["Ge", 0.0055, 0.4973, 0.0794], ["Ge", 0.2458, 0.7546, 0.0796], ["Ge", 0.5032, 0.9983, 0.0779], ["Ge", 0.7408, 0.253, 0.0805], ["Ge", 0.4981, 0.5081, 0.0795], ["Ge", 0.7503, 0.7476, 0.0802], ["Ge", 0.3731, 0.1251, 0.0366], ["Ge", 0.4082, 0.6706, 0.041], ["Ge", 0.8519, 0.1102, 0.0417], ["Ge", 0.8746, 0.6182, 0.039], ["Si", 0.1284, 0.3684, 0.0391], ["Si", 0.1223, 0.8888, 0.0434], ["Si", 0.6264, 0.3869, 0.0397], ["Si", 0.62, 0.8593, 0.0388], ["Si", 0.2414, 0.9982, 0.0005], ["Si", 0.2372, 0.4364, 0.9844], ["Si", 0.7699, 0.9548, 0.0002], ["Si", 0.7789, 0.4698, 0.0003], ["Ge", 0.9723, 0.2538, 0.0098], ["Ge", 0.9927, 0.7681, 0.006], ["Ge", 0.4819, 0.2836, 0.0013], ["Ge", 0.5507, 0.7078, 0.9892], ["B", 0.3796, 0.8228, 0.4504], ["O", 0.7309, 0.6214, 0.8977], ["O", 0.3073, 0.1836, 0.5058], ["O", 0.5376, 0.1763, 0.6136], ["O", 0.2461, 0.4842, 0.89], ["O", 0.9637, 0.8372, 0.78], ["B", 0.1675, 0.6601, 0.9544], ["O", 0.0536, 0.2871, 0.7163], ["B", 0.938, 0.5914, 0.711], ["O", 0.2546, 0.6407, 0.6235], ["B", 0.9917, 0.3845, 0.7089], ["O", 0.5376, 0.5621, 0.5519], ["O", 0.3268, 0.8917, 0.9844], ["O", 0.91, 0.2518, 0.889], ["O", 0.8512, 0.1337, 0.4808], ["O", 0.0906, 0.1426, 0.9071], ["B", 0.9207, 0.7336, 0.766], ["O", 0.5566, 0.2324, 0.9587], ["O", 0.4257, 0.256, 0.6644], ["O", 0.6119, 0.7632, 0.7222], ["B", 0.497, 0.6206, 0.5834], ["O", 0.3533, 0.7423, 0.7978], ["O", 0.8445, 0.6705, 0.7888], ["B", 0.1725, 0.8861, 0.664], ["B", 0.9628, 0.9576, 0.6788], ["B", 0.9665, 0.5852, 0.8881], ["O", 0.1599, 0.133, 0.7444], ["B", 0.2545, 0.6053, 0.889], ["O", 0.9851, 0.1212, 0.5351], ["B", 0.4619, 0.0881, 0.6008], ["B", 0.6062, 0.1526, 0.7251], ["B", 0.5323, 0.8135, 0.6964], ["O", 0.7437, 0.4943, 0.4609], ["O", 0.7036, 0.5299, 0.8081], ["B", 0.9406, 0.8824, 0.6124], ["O", 0.8996, 0.9188, 0.6475], ["O", 0.9456, 0.698, 0.7287], ["B", 0.0695, 0.2102, 0.5339], ["O", 0.409, 0.8822, 0.4177], ["O", 0.4851, 0.9213, 0.7029], ["B", 0.6193, 0.6375, 0.8829], ["B", 0.5587, 0.6514, 0.6536], ["O", 0.5093, 0.7597, 0.6614], ["O", 0.376, 0.3998, 0.9881], ["O", 0.999, 0.1843, 0.9646], ["B", 0.0313, 0.9356, 0.7798], ["O", 0.8106, 0.7787, 0.4416], ["B", 0.2766, 0.608, 0.7233], ["B", 0.2895, 0.7031, 0.591], ["B", 0.5208, 0.2639, 0.6399], ["B", 0.4044, 0.1166, 0.4936], ["O", 0.9541, 0.4889, 0.4507], ["B", 0.3219, 0.6759, 0.7682], ["O", 0.0329, 0.8354, 0.5411], ["O", 0.7217, 0.0098, 0.9596], ["O", 0.9852, 0.251, 0.6258], ["B", 0.6075, 0.8591, 0.8867], ["O", 0.4437, 0.8265, 0.4841], ["B", 0.9107, 0.2539, 0.6551], ["O", 0.3805, 0.672, 0.732], ["O", 0.7364, 0.5181, 0.9574], ["O", 0.1134, 0.2544, 0.5008], ["O", 0.0263, 0.6215, 0.8613], ["O", 0.6101, 0.9366, 0.4584], ["O", 0.8476, 0.2038, 0.7713], ["O", 0.0701, 0.7266, 0.9626], ["O", 0.5336, 0.4602, 0.4526], ["O", 0.4955, 0.1077, 0.7343], ["O", 0.1757, 0.0645, 0.9649], ["O", 0.2101, 0.7644, 0.5688], ["B", 0.6068, 0.462, 0.5473], ["O", 0.0975, 0.6454, 0.4166], ["B", 0.6018, 0.2809, 0.926], ["B", 0.4353, 0.0054, 0.7253], ["B", 0.8097, 0.1957, 0.9025], ["O", 0.5809, 0.7478, 0.8726], ["O", 0.826, 0.2794, 0.4319], ["B", 0.8491, 0.2503, 0.4694], ["B", 0.5358, 0.3513, 0.7425], ["O", 0.5571, 0.4243, 0.7724], ["O", 0.6541, 0.403, 0.5784], ["B", 0.9118, 0.1231, 0.7827], ["O", 0.0963, 0.3408, 0.8844], ["B", 0.8498, 0.4764, 0.6596], ["O", 0.4766, 0.0855, 0.5245], ["B", 0.0297, 0.2423, 0.8941], ["B", 0.2312, 0.6654, 0.6606], ["O", 0.3065, 0.6525, 0.8568], ["O", 0.253, 0.9453, 0.6414], ["O", 0.7126, 0.8857, 0.9038], ["B", 0.7528, 0.5972, 0.7794], ["B", 0.0778, 0.2, 0.6044], ["B", 0.4039, 0.9077, 0.8834], ["O", 0.5447, 0.5451, 0.8766], ["B", 0.2117, 0.0234, 0.7498], ["O", 0.6093, 0.6544, 0.4151], ["O", 0.6218, 0.5921, 0.6818], ["O", 0.6145, 0.1466, 0.4216], ["O", 0.1805, 0.3747, 0.9457], ["B", 0.1759, 0.4, 0.9068], ["O", 0.1093, 0.125, 0.4191], ["O", 0.8753, 0.3675, 0.9913], ["B", 0.7435, 0.9911, 0.9212], ["B", 0.9277, 0.8972, 0.5448], ["O", 0.2177, 0.6762, 0.9187], ["B", 0.6333, 0.4599, 0.4747], ["O", 0.0817, 0.945, 0.6831], ["O", 0.2485, 0.2943, 0.4494], ["B", 0.1625, 0.2303, 0.7213], ["O", 0.8785, 0.8667, 0.9877], ["B", 0.5495, 0.887, 0.4877], ["B", 0.2449, 0.0525, 0.6223], ["B", 0.5257, 0.991, 0.5437], ["B", 0.673, 0.4073, 0.6165], ["B", 0.3338, 0.7523, 0.8372], ["B", 0.0898, 0.1289, 0.9463], ["O", 0.6013, 0.3545, 0.6433], ["O", 0.3432, 0.9176, 0.9172], ["O", 0.218, 0.581, 0.9806], ["O", 0.9687, 0.9371, 0.4397], ["O", 0.5109, 0.9921, 0.5833], ["O", 0.5323, 0.3534, 0.9036], ["O", 0.8297, 0.1789, 0.6686], ["B", 0.386, 0.8694, 0.9506], ["B", 0.6483, 0.6486, 0.7159], ["B", 0.7892, 0.559, 0.9251], ["O", 0.9117, 0.3729, 0.6759], ["O", 0.7151, 0.5871, 0.7417], ["B", 0.3736, 0.2961, 0.697], ["O", 0.5213, 0.9444, 0.8824], ["O", 0.24, 0.5744, 0.6877], ["O", 0.8813, 0.5816, 0.6756], ["O", 0.8743, 0.9059, 0.5806], ["B", 0.0985, 0.8061, 0.5728], ["O", 0.1932, 0.7716, 0.675], ["O", 0.8666, 0.3466, 0.4926], ["O", 0.6276, 0.4186, 0.5121], ["O", 0.0503, 0.8274, 0.6094], ["O", 0.4028, 0.6952, 0.5787], ["O", 0.5876, 0.3788, 0.8377], ["O", 0.8792, 0.9546, 0.5142], ["O", 0.3411, 0.1025, 0.6063], ["O", 0.5849, 0.9012, 0.5263], ["O", 0.2551, 0.2705, 0.7008], ["B", 0.8063, 0.0939, 0.6967], ["O", 0.2232, 0.6026, 0.7595], ["B", 0.888, 0.8596, 0.4431], ["O", 0.1346, 0.1073, 0.6217], ["O", 0.9904, 0.4906, 0.7267], ["O", 0.1463, 0.9364, 0.7678], ["B", 0.6176, 0.4431, 0.8057], ["O", 0.5519, 0.5986, 0.6184], ["O", 0.7999, 0.0747, 0.8996], ["B", 0.2255, 0.2435, 0.4843], ["O", 0.6214, 0.2715, 0.7303], ["O", 0.3206, 0.9911, 0.737], ["O", 0.8979, 0.0182, 0.7063], ["B", 0.9052, 0.0736, 0.5092], ["O", 0.4153, 0.0852, 0.4567], ["O", 0.1061, 0.248, 0.57], ["O", 0.7798, 0.4571, 0.6297], ["O", 0.696, 0.0811, 0.7119], ["O", 0.3502, 0.8639, 0.8512], ["B", 0.8542, 0.4443, 0.4671], ["O", 0.7182, 0.2653, 0.9147], ["O", 0.9108, 0.5431, 0.9187], ["O", 0.279, 0.7536, 0.4502], ["O", 0.483, 0.798, 0.9507], ["O", 0.4269, 0.3621, 0.7251], ["B", 0.5579, 0.4244, 0.873], ["O", 0.9813, 0.0392, 0.795]]}, "definitions": "The barrier for holes is the channel's valence edge less the insulator's, and that for electrons is the insulator's conduction edge less the channel's. By our own rule, the glass's valence edge passes over one filled level for every 20 anions, which in oxides usually puts it 0.2 to 0.7 eV under the highest, and with nitrogen can put it further. Its conduction edge passes over up to as many empty levels that are spread over fewer than ten atoms.", "run_times": ["r²SCAN and HSE06 on the channel's crystal in our DFT code (8 atoms): 227 s on 16 vCPUs (AMD EPYC).", "melt, quench and vibrations of the glass with PET-MAD, 6 runs (130 atoms): 1,594 to 1,760 s each on 4 vCPUs (Intel Xeon).", "r²SCAN relaxation of the glass in our DFT code, 6 runs (130 atoms): 505 to 1,236 s each on 16 vCPUs (AMD EPYC, Intel Xeon).", "levels of the glass in our DFT code, once with HSE06 and twice with dielectric-dependent PBE0, 6 runs (130 atoms): 222 to 370 s each on 16 vCPUs (AMD EPYC, Intel Xeon).", "melt and quench of the insulator on the channel with PET-MAD, 10 runs (259 atoms): 633 to 2,211 s each on 16 vCPUs (AMD EPYC, Intel Xeon).", "r²SCAN relaxation of the stack in our DFT code, 10 runs (259 atoms): 213 to 489 s each on 16 vCPUs (AMD EPYC, Intel Xeon)."]}